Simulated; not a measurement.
{"formula": "RuPt6Zn", "space_group": "P4/mmm", "property": "Mössbauer parameters", "of": {"nucleus": "99Ru"}, "method": {"name": "r²SCAN", "program": "dft", "known_error": "In our tests its isomer shifts missed 11 measured ones by 0.06 mm/s on average, of a range of 1.9."}, "notes": ["The parameters are for atoms at rest. Velocities are for the γ ray of 89.4 keV. The coupling is eQVzz, for the excited level's tabulated quadrupole moment Q of +231 mb (Stone, IAEA, INDC(NDS)-0833, 2021).", "The hyperfine field rests on the calculated magnetic order, leaves out its orbital and dipolar parts, which can be as large, and isn't given as a value. In our tests on two oxides, with parallel spins, it was 0.9 and 2.9 times the measured one.", "The isomer shift is against Ru metal, from the density at the nucleus by a straight line that is fitted to the measured shifts of 11 sites. Four of those are complex ions, which we calculated in salts of our own choice. We haven't compared this nucleus's calculated couplings with measured ones.", "Spin–orbit coupling is left out, which can move the gradients at and beside Pt. In our tests it moved some heavy elements' by next to nothing, and Bi's in Bi₂Se₃ by over half.", "The gradients are those of the magnetic state, whose order, uneven filling of the orbitals or slight distortion can give a site a gradient or an asymmetry that the structure's symmetry forbids.", "The remaining notes are on the crystal's structure and ground state.", "The magnetic orders were compared without spin–orbit coupling, which is strong on Ru, and can change which is lowest.", "r²SCAN can give a metal moments that are too large, or that the real one lacks, and can choose the wrong order."], "caution": "Some of these results are doubtful; see the notes after them.", "values": {"sites": {"Ru": {"isomer_shift_mm_per_s": -0.44, "quadrupole_coupling_mm_per_s": 0.09, "Vzz_1e21_V_per_m2": 1.11, "asymmetry": 0, "Vzz_axis": "along c", "contact_hyperfine_field_T": null}}}, "structure": {"cell": {"a": 3.916, "c": 7.811}, "sites": [["Ru", "1a", 0, 0, 0], ["Pt", "1c", 0.5, 0.5, 0], ["Pt", "1d", 0.5, 0.5, 0.5], ["Pt", "4i", 0, 0.5, 0.2509], ["Zn", "1b", 0, 0, 0.5]], "relaxed_in": "r²SCAN", "starting_structure": "a calculated one from the Alexandria database"}, "ground_state": {"method": "r²SCAN", "program": "dft", "energy_above_hull_meV_per_atom": 29, "magnetic_order": "ferromagnetic"}, "notes_on_the_results": {"notes": ["At Ru, a coarser mesh of k-points changes the quadrupole coupling by 0.01 mm/s.", "At Ru the calculation gives a contact hyperfine field of −46.9 T, counted as positive along the crystal's net spin moment.", "By Löwdin's projections, Ru's d orbitals hold 7.09 electrons, and dxy + dx²−y² − (dxz + dyz)/2 − dz² is +0.08, with z along the axis of Vzz. These counts move charge from anions to cations, so they compare only between sites with like neighbours, and to about 0.03 electron. A positive imbalance makes Vzz more positive, but uneven p orbitals, which aren't counted, often outweigh it."]}, "run_times": {"this_property": ["r²SCAN single point with electric field gradients, 2 runs (8 atoms, spin-polarised): 39 s (1,536 k-points) and 62 s (3,150 k-points) on 16 vCPUs (AMD EPYC).", "r²SCAN single point (8 atoms, 810 k-points, spin-polarised): 97 s on 4 vCPUs (AMD EPYC).", "Together these used 33 vCPU-minutes."]}}